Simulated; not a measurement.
{"formula": "LaCuIn", "space_group": "P-62m", "property": "pair of antisites", "of": {"defect": "Cu and In on each other's sites", "charge": 0}, "method": {"name": "r²SCAN supercell, relaxed in a fixed cell", "program": "dft", "known_error": "It wasn't checked against measurement; in our tests larger cells changed it by up to 0.52 eV, and may change it by more where the two atoms aren't neighbours or leave their sites."}, "notes": ["Two nearby atoms of unlike elements, from among Cu, In and La, were exchanged in a supercell of 54 atoms that repeats every 11.4 Å, and all atoms were relaxed in the fixed cell.", "An element's sites are numbered in the order in which the structure lists them."], "structure": {"cell": {"a": 7.578, "c": 4.257}, "sites": [["La", "3f", 0.4182, 0, 0], ["Cu", "1a", 0, 0, 0], ["Cu", "2d", "1/3", "2/3", 0.5], ["In", "3g", 0.7598, 0, 0.5]], "relaxed_in": "r²SCAN", "starting_structure": "a calculated one from the Open Quantum Materials Database"}, "values": {"energy_to_exchange_two_nearby_atoms_eV": 0.87}, "ground_state": {"method": "r²SCAN", "program": "dft", "energy_above_hull_meV_per_atom": 2, "magnetic_order": "none"}, "notes_on_the_results": {"notes": ["The cheapest pair that stays exchanged is Cu2–In (2.94 Å), whose exchange takes 0.87 eV.", "The mean distance to the atoms that were nearest to each site goes from 3.06 to 3.15 Å with In on Cu2's site (6 La, 1 Cu and 2 In, which end at 2.88 to 3.30 Å) and from 2.87 to 2.82 Å with Cu on In's site (3 Cu and 1 In).", "It has a moment of 0.73 μB.", "A learned potential (PET-OMat) gave DFT its first guesses, and found no other low minimum by pushing the atoms around this pair, leaving aside any in which it goes back. Also relaxed: Cu1–In (2.80 Å), 0.20 eV higher; Cu2–La (6.57 Å) from its first guess, 3.17 eV higher; Cu2–La (6.57 Å) from a pushed guess, 3.24 eV higher; Cu2–La (5.81 Å), 3.32 eV higher. Part of that comparison is only on the relaxation's coarser k-points. Cu2–La (3.11 Å) and Cu1–La (3.17 Å) don't count, since on relaxing one of the two atoms goes back to its own site. Further pairs were relaxed only with that potential, which puts In–La (3.35 Å) and In–La (3.48 Å) higher, though it can misrank them, but can't rule out Cu1–La (4.41 Å)."]}, "run_times": {"this_property": ["The learned potential PET-OMat, relaxations of a supercell with an antisite pair, 2 runs (54 atoms): 55 s (6 defect positions) and 65 s (3 defect positions) on 16 vCPUs (AMD EPYC).", "r²SCAN relaxation in a fixed cell, 14 runs (54 atoms, 3×3×3 k-mesh): from 1.8 min (5 steps) to 11 min (spin-polarised, 5 steps) on 16 vCPUs (AMD EPYC), summing to 76 min.", "r²SCAN single point, 18 runs (54 atoms): from 5.9 min (5×5×5 k-mesh) to 45 min (3×3×3 k-mesh, spin-polarised) on 16 vCPUs, summing to 4.3 h.", "r²SCAN single point, 2 runs (9 atoms): 17 s (162 k-points) and 59 s (750 k-points) on 4 vCPUs (AMD EPYC).", "r²SCAN single point, 2 runs (54 atoms, 5×5×5 k-mesh, spin-polarised): 15 to 17 min each on 32 vCPUs (AMD EPYC).", "Together these used 107 vCPU-hours.", "Its runs, timed or not, include those on the perfect crystal."]}}